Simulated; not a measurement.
{"material": "amorphous SiO₂/largely crystalline HfO₂ with an oxide layer of 50% Ra and 50% Yb", "family": "dipole layers between amorphous silica and largely crystalline hafnia", "design": {"dopant": "Yb", "codopant": "Ra", "share": 50}, "added_cations_1e14_per_cm2": {"Ra": 3.63, "Yb": 3.63}, "method": "Learned potentials made this structure. NEP89 quenched the two films, and PET-MAD relaxed them, and then, with every mass set to 25 u, melted the middle of the stack at 5000 K, held it at 3200 K for 4.5 ps, cooled it to 1400 K in 9 ps and then to 100 K, and relaxed it. r²SCAN in VASP at 420 eV (PAW, Γ point, dipole correction) then relaxed it for up to 12 steps, towards 0.12 eV/Å. Atoms tagged 0 stayed where the potentials put them, and those tagged 2 moved as one body. A threshold shift is the vacuum step of a blank, which is the same stack with a layer of HfO₂, less this stack's. The learned potential is poor for open 4f shells, so it melted Lu in place of Yb, and only the DFT relaxation tells the two apart. There Yb is trivalent, with its 4f electrons held in the core, so their levels are left out of the gap. Our DFT code has no PAW file of Eu, Gd or Yb with 4f in the core, so VASP calculated these cells. The undoped ones are our DFT code's.", "check_against_measurements": "This method missed its check: for six elements, differences between mean shifts were 0.32 V off, where 0.25 was allowed and predicting no change gives 0.44. That supports a large change's direction, and not its size. The other quantities are unchecked. No measured shift was compared for Ra. No measured shift was compared for Yb.", "limits": "There is no silicon channel, gate metal or fixed charge, and the layer was put at the interface by hand. The potentials have no explicit long-range electrostatics. PET-MAD's energies favour large dipoles more than r²SCAN's do, so it probably exaggerates differences between layers. The slab's free faces can set its gap. The melt's height is fixed by an assumed volume for each oxide, which the added thickness mostly repeats.", "note": "This is one small glass. Its step scatters from glass to glass by 0.6 to 1.2 V, depending on the layer, so only the mean of many is a prediction. A state's shares are of its weight inside VASP's PAW spheres, and another division would give other shares.", "zero_of_the_shifts": "The blank only adds HfO₂ to HfO₂, which should shift nothing, yet its vacuum step lies 0.26 ± 0.05 V from that of the stack with no layer, for an unknown cause. So the zero of these shifts is unsure by about that much, and those from the blank were mostly more negative than the measured ones.", "threshold_shift_of_all_cells_V": {"mean": -0.791, "standard_error": 0.085, "cells": 128, "mean_from_the_stack_with_no_layer": -0.526}, "r2SCAN": {"vacuum_step_hafnia_less_silica_eV": -0.93, "slab_gap_eV": 3.983, "highest_filled_state_shares": {"O": 0.84, "Si": 0.0, "Hf": 0.02, "Ra": 0.01, "Yb": 0.12}, "lowest_empty_state_shares": {"O": 0.39, "Si": 0.13, "Hf": 0.03, "Ra": 0.07, "Yb": 0.37}, "threshold_shift_V": -1.014, "largest_force_left_eV_per_angstrom": 0.183, "dopants": {"Ra": {"effective_coordination_number": 5.88, "oxygen_bond_angstrom": 2.778, "share_of_its_oxygens_on_Si": 0.33, "share_of_its_oxygens_on_Hf": 0.67}, "Yb": {"effective_coordination_number": 4.51, "oxygen_bond_angstrom": 2.159, "share_of_its_oxygens_on_Si": 0.65, "share_of_its_oxygens_on_Hf": 0.29}}, "Si_O_Si_bridges": 43, "oxygens_on_one_Si": 10, "O_O_bonds": 0}, "structure_from_the_learned_potentials": {"cell_angstrom": [10.5, 10.5, 30.0], "elements": "O O O O O Si Si O Si Si Si Si O O O O O O Si O O O Si O Si Si O Si Si O O O O O O Si O O O O Si O O O O Si Si Si O O O Si Si Si O O O O O O O Si O O O Si O O Si Si O O Hf Hf O Hf Hf O Hf O O O O O Hf O O O O Hf O O Hf Hf Hf Hf Hf O Hf O O Hf Hf O O O O O O O O Hf O O Hf O Hf O O O O O Hf O O Hf O O O O O Hf O O O O Hf O Hf O O O Hf O Ra O O Ra O Yb O Yb O Ra O Ra O Yb O Yb O O", "tags": "111000101010110100111100010011000101110011101011010100111101110001110000212121122211121111122121111122212111222222222221211111122122211121121222111111111111111111", "positions_angstrom": [[7.732, 0.712, 10.144], [1.253, 7.814, 9.914], [7.951, 6.524, 14.817], [3.056, 2.138, 5.494], [9.836, 2.84, 7.787], [6.588, 8.017, 8.744], [9.114, 5.416, 15.18], [6.633, 6.939, 7.54], [2.797, 8.242, 9.58], [5.746, 5.693, 7.052], [6.488, 3.809, 11.344], [9.728, 3.36, 6.233], [9.343, 9.361, 10.706], [4.063, 1.534, 12.479], [7.892, 8.933, 8.589], [5.821, 3.42, 12.824], [4.562, 0.267, 6.662], [6.863, 2.815, 7.727], [6.433, 6.985, 11.675], [1.464, 2.45, 12.286], [7.926, 3.105, 11.257], [6.239, 7.395, 10.163], [1.737, 2.535, 6.328], [1.404, 1.349, 7.404], [3.181, 6.99, 6.907], [0.455, 6.421, 10.112], [0.522, 5.616, 8.736], [4.098, 9.515, 7.528], [9.216, 7.982, 11.545], [5.187, 7.106, 12.694], [2.936, 9.624, 8.68], [5.341, 8.984, 8.418], [10.031, 4.957, 6.358], [1.294, 10.411, 11.733], [1.696, 6.51, 6.506], [0.574, 1.304, 11.5], [3.54, 8.506, 10.971], [0.032, 5.709, 14.263], [3.284, 7.019, 8.542], [5.412, 4.876, 8.413], [5.543, 1.816, 13.202], [0.479, 1.704, 9.922], [6.723, 5.376, 11.653], [1.871, 3.975, 7.097], [5.442, 1.507, 14.739], [6.883, 3.196, 6.132], [0.804, 6.435, 12.985], [2.687, 2.275, 13.352], [3.531, 8.483, 6.406], [8.367, 4.038, 14.744], [0.426, 2.668, 5.372], [3.91, 7.267, 13.787], [5.512, 3.273, 8.527], [0.095, 1.511, 8.36], [9.398, 6.789, 10.451], [7.732, 7.8, 12.222], [0.936, 5.694, 11.527], [2.401, 0.968, 14.28], [6.562, 4.777, 6.003], [6.819, 1.065, 12.517], [9.536, 1.29, 12.103], [8.641, 10.084, 9.412], [9.449, 0.382, 8.262], [4.343, 6.039, 6.327], [8.344, 2.953, 5.525], [8.052, 1.502, 11.519], [5.579, 3.154, 10.167], [3.773, 8.839, 14.153], [0.892, 5.282, 7.198], [4.426, 1.811, 6.285], [4.299, 2.592, 7.708], [5.72, 2.302, 5.437], [7.469, 1.726, 24.198], [0.482, 2.761, 20.459], [2.216, 0.583, 24.617], [0.458, 7.957, 20.496], [3.968, 1.733, 24.197], [5.737, 9.347, 20.912], [9.327, 0.109, 19.118], [2.213, 5.836, 24.625], [0.466, 2.986, 22.618], [9.216, 8.276, 24.566], [9.19, 6.799, 20.526], [9.231, 1.617, 20.541], [3.798, 2.854, 20.517], [5.721, 0.582, 24.62], [4.003, 4.119, 18.961], [5.733, 3.901, 20.907], [0.597, 1.367, 18.902], [7.64, 2.9, 20.534], [6.886, 1.48, 19.37], [0.464, 5.511, 22.81], [3.964, 6.986, 24.195], [2.275, 0.114, 19.271], [9.217, 9.644, 23.088], [5.738, 5.376, 19.342], [7.507, 7.986, 20.478], [7.54, 4.136, 18.92], [9.288, 5.43, 18.97], [7.532, 9.341, 18.931], [9.214, 5.834, 24.628], [0.466, 1.729, 24.198], [5.718, 9.647, 23.092], [2.167, 1.628, 20.781], [5.716, 5.838, 24.624], [0.44, 9.315, 18.991], [3.178, 2.472, 16.702], [2.196, 4.153, 20.881], [7.469, 0.261, 22.8], [5.716, 3.024, 24.572], [9.217, 3.021, 24.58], [2.215, 9.65, 23.088], [2.213, 8.277, 24.561], [0.465, 8.237, 22.608], [7.467, 6.983, 24.197], [0.465, 0.264, 22.802], [9.216, 4.393, 23.105], [7.476, 2.984, 22.619], [5.712, 8.279, 24.567], [3.914, 9.214, 18.988], [3.967, 8.238, 22.609], [0.456, 4.094, 18.886], [2.256, 5.428, 19.049], [2.238, 6.836, 20.597], [9.103, 0.533, 17.223], [5.648, 10.423, 19.091], [0.485, 6.678, 18.802], [7.471, 8.233, 22.61], [3.965, 5.51, 22.812], [2.2, 9.353, 20.938], [3.97, 0.264, 22.804], [5.716, 4.398, 23.102], [2.218, 3.024, 24.572], [4.134, 1.252, 19.347], [9.274, 4.174, 20.885], [7.32, 6.646, 18.742], [0.464, 6.985, 24.194], [5.585, 10.445, 17.098], [3.983, 7.912, 20.496], [9.215, 0.578, 24.618], [9.206, 9.317, 20.946], [7.468, 5.51, 22.811], [2.213, 4.397, 23.101], [3.968, 2.986, 22.615], [1.158, 7.984, 16.543], [4.506, 6.318, 14.94], [2.215, 10.339, 17.214], [6.697, 8.089, 16.541], [9.436, 5.462, 16.784], [3.77, 0.641, 16.024], [3.104, 3.622, 14.068], [3.136, 9.95, 12.404], [10.373, 7.784, 12.696], [7.16, 2.275, 16.678], [5.778, 6.739, 20.819], [0.633, 2.282, 16.463], [2.332, 6.823, 13.448], [6.403, 5.08, 14.374], [5.792, 4.453, 16.218], [3.665, 4.386, 16.038], [4.149, 6.58, 18.866], [2.248, 5.553, 17.059]]}, "structure_after_r2SCAN": {"cell_angstrom": [10.5, 10.5, 30.0], "elements": "O O O O O Si Si O Si Si Si Si O O O O O O Si O O O Si O Si Si O Si Si O O O O O O Si O O O O Si O O O O Si Si Si O O O Si Si Si O O O O O O O Si O O O Si O O Si Si O O Hf Hf O Hf Hf O Hf O O O O O Hf O O O O Hf O O Hf Hf Hf Hf Hf O Hf O O Hf Hf O O O O O O O O Hf O O Hf O Hf O O O O O Hf O O Hf O O O O O Hf O O O O Hf O Hf O O O Hf O Ra O O Ra O Yb O Yb O Ra O Ra O Yb O Yb O O", "tags": "111000101010110100111100010011000101110011101011010100111101110001110000212121122211121111122121111122212111222222222221211111122122211121121222111111111111111111", "positions_angstrom": [[7.775, 0.66, 10.193], [1.224, 7.836, 9.851], [8.055, 6.18, 14.797], [3.056, 2.138, 5.494], [9.836, 2.84, 7.787], [6.588, 8.017, 8.744], [9.287, 5.12, 15.079], [6.633, 6.939, 7.54], [2.779, 8.238, 9.567], [5.746, 5.693, 7.052], [6.567, 3.77, 11.317], [9.728, 3.36, 6.233], [9.39, 9.318, 10.704], [4.182, 1.354, 12.422], [7.892, 8.933, 8.589], [5.878, 3.352, 12.77], [4.562, 0.267, 6.662], [6.863, 2.815, 7.727], [6.494, 6.917, 11.662], [1.59, 2.342, 12.247], [7.993, 3.036, 11.257], [6.298, 7.367, 10.155], [1.737, 2.535, 6.328], [1.404, 1.349, 7.404], [3.181, 6.99, 6.907], [0.469, 6.427, 10.091], [0.522, 5.616, 8.736], [4.098, 9.515, 7.528], [9.26, 7.943, 11.556], [5.185, 7.05, 12.572], [2.936, 9.624, 8.68], [5.341, 8.984, 8.418], [10.031, 4.957, 6.358], [1.407, 10.335, 11.6], [1.696, 6.51, 6.506], [0.669, 1.233, 11.459], [3.535, 8.418, 10.95], [0.118, 5.535, 14.112], [3.284, 7.019, 8.542], [5.412, 4.876, 8.413], [5.614, 1.754, 13.164], [0.499, 1.711, 9.907], [6.83, 5.324, 11.596], [1.871, 3.975, 7.097], [5.474, 1.618, 14.728], [6.883, 3.196, 6.132], [0.893, 6.337, 12.916], [2.806, 2.077, 13.303], [3.531, 8.483, 6.406], [8.55, 3.716, 14.684], [0.426, 2.668, 5.372], [4.032, 7.035, 13.765], [5.512, 3.273, 8.527], [0.095, 1.511, 8.36], [9.414, 6.754, 10.45], [7.776, 7.761, 12.225], [1.031, 5.662, 11.436], [2.509, 0.714, 14.152], [6.562, 4.777, 6.003], [6.948, 1.004, 12.597], [9.645, 1.222, 12.111], [8.671, 10.05, 9.422], [9.449, 0.382, 8.262], [4.343, 6.039, 6.327], [8.344, 2.953, 5.525], [8.147, 1.445, 11.558], [5.634, 3.125, 10.15], [3.922, 8.601, 14.231], [0.892, 5.282, 7.198], [4.426, 1.811, 6.285], [4.299, 2.592, 7.708], [5.72, 2.302, 5.437], [7.753, 1.15, 23.925], [0.744, 2.208, 20.204], [2.5, 0.006, 24.345], [0.732, 7.434, 20.255], [4.253, 1.156, 23.925], [6.018, 8.793, 20.69], [9.591, -0.433, 18.901], [2.497, 5.26, 24.353], [0.75, 2.41, 22.346], [9.5, 7.699, 24.294], [9.463, 6.277, 20.324], [9.495, 1.1, 20.293], [4.069, 2.335, 20.244], [6.005, 0.006, 24.348], [4.204, 3.566, 18.654], [6.002, 3.367, 20.577], [0.855, 0.787, 18.713], [7.915, 2.378, 20.276], [7.166, 0.928, 19.178], [0.748, 4.935, 22.538], [4.248, 6.41, 23.922], [2.545, -0.419, 19.036], [9.501, 9.067, 22.816], [6.017, 4.778, 18.874], [7.764, 7.407, 20.21], [7.904, 3.543, 18.634], [9.532, 4.938, 18.767], [7.753, 8.774, 18.692], [9.498, 5.258, 24.355], [0.75, 1.152, 23.926], [6.002, 9.071, 22.82], [2.447, 1.125, 20.518], [6.0, 5.262, 24.352], [0.685, 8.759, 18.744], [3.292, 1.95, 16.65], [2.47, 3.624, 20.646], [7.753, -0.316, 22.527], [6.0, 2.448, 24.3], [9.501, 2.444, 24.308], [2.5, 9.073, 22.816], [2.497, 7.701, 24.288], [0.749, 7.661, 22.336], [7.751, 6.407, 23.925], [0.749, -0.312, 22.53], [9.5, 3.817, 22.833], [7.76, 2.407, 22.346], [5.996, 7.702, 24.294], [4.25, 8.657, 18.76], [4.251, 7.662, 22.336], [0.709, 3.549, 18.664], [2.461, 4.899, 18.869], [2.539, 6.319, 20.364], [9.335, 0.054, 17.05], [5.93, 9.904, 18.885], [0.758, 6.121, 18.659], [7.755, 7.656, 22.338], [4.249, 4.934, 22.539], [2.462, 8.825, 20.684], [4.254, -0.312, 22.532], [6.0, 3.822, 22.83], [2.502, 2.447, 24.3], [4.418, 0.693, 19.181], [9.544, 3.641, 20.666], [7.668, 6.066, 18.512], [0.748, 6.409, 23.922], [5.806, 10.075, 16.886], [4.309, 7.327, 20.227], [9.499, 0.001, 24.346], [9.479, 8.78, 20.698], [7.752, 4.934, 22.539], [2.497, 3.82, 22.829], [4.252, 2.41, 22.343], [1.299, 7.433, 16.394], [4.669, 5.964, 14.788], [2.51, 9.771, 17.031], [6.454, 7.523, 16.509], [9.754, 5.133, 16.626], [3.962, 0.186, 15.877], [3.225, 3.38, 14.079], [3.146, 9.751, 12.483], [10.46, 7.706, 12.663], [7.458, 1.754, 16.541], [6.065, 6.174, 20.451], [0.759, 1.891, 16.306], [2.418, 6.711, 13.412], [6.567, 4.689, 14.566], [6.024, 4.384, 16.581], [3.904, 3.844, 16.125], [4.419, 6.028, 18.584], [2.43, 5.029, 16.887]]}, "run_times": ["melt and quench of 2 cells with the learned potential PET-MAD, 64 runs (162 atoms): 2,057 to 6,083 s each on 4 vCPUs (AMD EPYC, Intel Xeon).", "r²SCAN relaxation in VASP, 128 runs (162 atoms): 1,213 to 7,098 s each on 16 vCPUs (AMD EPYC, Intel Xeon).", "HSE06 single point in VASP, 4 runs (162 atoms): 1,849 to 2,240 s each on 16 vCPUs (AMD EPYC, Intel Xeon)."]}